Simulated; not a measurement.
{"formula": "CaPdSi", "space_group": "P2_1/c", "property": "dilute substitutional solute", "of": {"solute": "B", "on_the_site_of": "Si"}, "method": {"name": "r²SCAN supercell, relaxed in a fixed cell and corrected for its strain", "program": "dft", "known_error": "In pure non-magnetic metals, plain r²SCAN missed 22 measured heats of solution by 0.13 eV on average and up to 0.5, 32 changes of volume by 0.6 Å³ and up to 3.8, with transition metals' the worst, and 18 bindings with a vacancy by 0.07 eV and up to 0.2, and all three heats at saturation were 0.3 to 0.7 eV too high; no compound was checked."}, "notes": ["One atom of B took the place of one of Si in a supercell of 48 atoms that repeats every 9.7 Å, and the atoms were relaxed in the fixed cell."], "caution": "The crystal's structure or ground state is in some doubt; see the notes after the results.", "values": {"replaces": "Si", "heat_of_solution_from_its_element_eV": 0.92, "chemical_potential_of_the_replaced_atom_for_that_heat_from_its_element_eV": -0.62, "heat_of_solution_at_saturation_eV": 1.36, "change_of_volume_Å3_per_solute_atom": -1.8}, "structure": {"cell": {"a": 5.883, "b": 5.752, "c": 7.767, "beta": 116.54}, "sites": [["Ca", "4e", 0.2038, 0.1284, 0.3845], ["Pd", "4e", 0.3862, 0.6121, 0.3119], ["Si", "4e", 0.2184, 0.6191, 0.5464]], "relaxed_in": "r²SCAN", "starting_structure": "a calculated one from the Materials Project"}, "ground_state": {"method": "r²SCAN", "program": "dft", "energy_above_hull_meV_per_atom": 7, "magnetic_order": "none"}, "notes_on_the_results": {"notes": ["Its heat of solution on Si is 0.92 eV, counted from α-rhombohedral B (space group R-3m). That is for the growth of the host that favours the solute most, with a chemical potential, counted from the element at 0 K, of −0.62 eV for Si, in equilibrium with solid Ca₂PdSi₃ (structure by analogy), solid Ca₅Pd₆Si₆ (structure by analogy) and solid Ca₄Pd₄Si₃ from the Materials Project. At saturation the heat on Si is 1.36 eV, with chemical potentials, counted from the elements at 0 K, of −0.45 eV for B and −0.62 eV for Si, in equilibrium with solid Ca₂PdSi₃ (structure by analogy), solid Ca₅Pd₆Si₆ (structure by analogy), solid Ca₄Pd₄Si₃ from the Materials Project and solid CaB₆ from the Materials Project. That heat depends on how stable solid Ca₂PdSi₃ and solid Ca₅Pd₆Si₆ really are, for which only a predicted structure was used. The higher the heat at saturation, the less dissolves there. The other elements' sites weren't calculated, and may be cheaper.", "Relaxing moves the nearest atoms: 3 Pd by 0.07 Å inwards on average; 1 Si by 0.28 Å outwards. The B ends 0.59 Å off the site, and as nearest neighbours has 3 Pd at 2.06 to 2.15 Å. By the cell's stress and the host's bulk modulus, each atom of B would shrink the crystal by 1.8 Å³, or 9% of a mean atom's volume. This state has no moments, and no run started with one on the solute.", "No site between the atoms was calculated, and B usually prefers one in a metal. The cell was relaxed again after the B had been pushed 0.3 Å off its place, so that no symmetry could hold it. That gained no more than 0.02 eV. A lower form may still have been missed. Zero-point motion and the entropy of vibrations are left out.", "The remaining notes are on the crystal's structure and ground state.", "Learned potentials relaxed some other structures of this formula and put them higher, and DFT didn't calculate them, so one may still be lower."]}, "run_times": {"this_property": ["Choice of a supercell: 4 s on 16 vCPUs (AMD EPYC).", "r²SCAN single point, 5 runs: from 15 s (12 atoms, 576 k-points) to 3.2 min (48 atoms, 144 k-points) on 16 vCPUs, summing to 5.3 min.", "r²SCAN relaxation in a fixed cell, 3 runs (48 atoms, 18 k-points): from 43 s (5 steps) to 52 s (7 steps) on 16 vCPUs, summing to 2.4 min.", "Together these used 2.1 vCPU-hours.", "Its runs, timed or not, include those on the perfect crystal, but not any shared ones behind its elements' energies and its competing phases."]}}